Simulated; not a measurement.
{"fragment": "Si3H8", "formula": "Si3H8", "covered_by": "Co*, 6 in the cell, or 5.4 a nm²", "face": "CoSi₂(111)", "about": "Part of a network of reactions for the thermal atomic layer deposition of CoSi2 on itself. The slab was cut from the crystal at rev-vdW-DF2's lattice (a = 5.349 Å), and is 10.7 Å thick, with its lowest 50% of atoms held and Si outermost. In rev-vdW-DF2 it had the lowest surface energy of 18 endings of 9 low-index faces that aren't polar, each in its smallest cell, at chemical potentials midway between those of the film's equilibria with its two neighbouring solids. In rev-vdW-DF2's tests of this slab with Cl, CO and an adatom, a finer k-mesh than the energies' moved an energy of adsorption by up to 0.02 eV (1.6%), a wider cell (where the site was the same) by 0.01 eV (1.2%), and more held layers by 0.09 eV (7.5%), where the percentages are of those energies' mean size.", "method": "Plane-wave PAW DFT in our DFT code. rev-vdW-DF2 made the structures and vibrations, from starts that learned potentials proposed, and r²SCAN+rVV10, optB88-vdW and RPBE are single points on those structures. optB88-vdW is close kin to rev-vdW-DF2, so their agreement shows little. RPBE has no dispersion, so it binds large fragments too weakly, to the slab and to each other. A star marks what is adsorbed. Energies are electronic, with no zero-point energy unless they say so. PET-MAD ran with D3 dispersion. The slab is Co36Si72, with its lowest 54 atoms held, in a cell of 1.12 nm² by 27.5 Å, with a dipole correction. Its k-mesh is 2×2 shifted for structures and 3×3 shifted for energies, which are extrapolated from a Gaussian smearing of 0.2 eV. Each energy had a search for lower electronic states. rev-vdW-DF2's also tested for a magnet, and the other methods have spin only where it found one. But r²SCAN+rVV10, which favours magnets, was tried with spin on this layer in any case. In a bond or a structure the slab's atoms are marked (s) and the layer's (l), and z is from the slab's highest atom under the layer alone. Atoms count as bonded within 1.22 times the sum of their covalent radii plus 0.1 Å, and hollows of different stacking aren't told apart. Wavenumbers are with the slab held still, so by the reduced mass the stretch of a bond to one of its atoms is too low, by up to about half where that atom is much the lighter. The layer is held still too, so the stretch of a heavy atom's bond to one of its light atoms can be several times too low. The layer serves as the surface. Its atoms stay near their places in the lowest arrangement found in which all touch the slab, and none of the slab's moves by over about 1.8 Å. Each energy is taken against that layer alone. Whatever the equation names is added to the whole layer. Whether such a layer would form, or last at a process's temperature, isn't tested here.", "the_layer_alone_in_rev-vdW-DF2": {"copies_by_their_bonds": {"Co to 3 Co and 4 Si": 6}}, "known_errors": ["Against 9 binding energies of H, O and small molecules on Ru, Rh and Ir, derived from measurements, the mean absolute error was 0.33 eV (29% of the mean size) in rev-vdW-DF2, 0.49 (43%) in r²SCAN+rVV10, 0.33 (29%) in optB88-vdW and 0.29 (25%) in RPBE. In rev-vdW-DF2, all of them were too strong. RPBE's error is mostly that of NH₃ and two alkanes, which it binds too weakly or not at all. In rev-vdW-DF2, 7 differences between them of over 0.2 eV (0.61 on average) were 25% off, and 100% had the right sign. So rev-vdW-DF2 missed our pass mark (0.2 eV and 25%, with differences under 50% off and 85% right in sign). Trends between faces are barely tested. No measured case had a halogen, a precursor or a large ligand, or was on Mo or a compound.", "That check is of clean faces. Among spectators only two values were checked, water's binding among O on Ru and CO's barrier to burning among O on Rh (with 0.44 of a layer, against the measured 0.5), and the mean absolute error was 0.18 eV (20% of the mean size) in rev-vdW-DF2, 0.33 (37%) in r²SCAN+rVV10, 0.18 (21%) in optB88-vdW and 0.27 (30%) in RPBE. These are too few for a pass.", "A lower arrangement may exist. A fragment that is no step's reactant has seldom had such a start.", "Of 161 random states and tops on covered faces, a search twice as long from another seed found one lower by over 0.1 eV for 29 (18%), by 1.12 eV at most, and only a higher one for 25. It found one for 1 of the 2 that had none.", "In 14 random cases with no spin in the narrower cells, VASP's r²SCAN+rVV10 gave the saddles' heights over their two ends within 0.008 eV of this program's on average (1.0% of their mean size), and 0.04 eV at worst."], "search": "The learned potential PET-MAD relaxed 112 starts, and then 64 changes to the lowest. The starts brought the free molecule down onto the layer, and as that could bond its centre to the surface, 48 more were docked. Another learned potential relaxed the lowest again, with more starts. DFT relaxed 6 of the proposed structures.", "reaction": "Si3H8(g) → Si3H8*", "its_energy_eV": {"covered": {"rev-vdW-DF2": -3.09, "r²SCAN+rVV10": -3.16, "optB88-vdW": -2.9, "RPBE": -1.82, "range": "1.34 eV, 49% of their mean size (0.26 eV without RPBE)", "signs": "agree"}, "clean": {"rev-vdW-DF2": -0.52, "r²SCAN+rVV10": -0.5, "optB88-vdW": -0.63, "RPBE": 0.28}}, "rise_from_the_clean_face_eV": {"rev-vdW-DF2": -2.56, "r²SCAN+rVV10": -2.66, "optB88-vdW": -2.27, "RPBE": -2.1, "range": "0.56 eV, 23% of their mean size (0.39 eV without RPBE)", "signs": "agree"}, "in_rev-vdW-DF2": {"bonded": "Si to 1 Co; H to 1 Co (×3); Si to 1 Co and 1 Si (×2)", "bonded_on_the_clean_face": "no bond to the slab", "bonds_to_the_slab_Å": {"Si1–Co(l)": [2.38], "H3–Co(l)": [1.55], "Si5–Co(l)": [2.33], "Si5–Si(s)": [2.69], "H7–Co(l)": [1.53], "Si8–Co(l)": [2.32], "Si8–Si(s)": [2.87], "H9–Co(l)": [1.53]}, "own_bonds_Å": {"Si1–H2": 1.5, "Si1–H3": 1.74, "Si1–H4": 1.5, "Si1–Si5": 2.36, "Si5–H6": 1.51, "Si5–H7": 1.77, "Si5–Si8": 2.4, "Si8–H9": 1.81, "Si8–H10": 1.5, "Si8–H11": 1.51}, "bader_charge_e": -0.06, "bader_charges_e": {"Si1": 1.65, "Si5": 0.96, "Si8": 1.59}, "work_function_eV": {"the_layer_alone": 4.79, "with_it": 5.05}, "wavenumbers_cm-1": "51 87 91 163 185 224 241 248 309 323 353 368 404 419 512 595 618 652 660 674 846 879 895 925 1014 1748 1786 1819 2052 2058 2077 2083 2088", "structure_Å": "Si1 0.00 0.00 2.59; H2 0.00 -1.50 2.67; H3 -1.45 0.57 1.81; H4 -0.66 0.47 3.85; Si5 2.18 0.91 2.56; H6 2.92 0.65 3.85; H7 3.34 -0.20 1.79; Si8 1.69 3.26 2.54; H9 0.72 4.57 1.76; H10 0.78 3.44 3.73; H11 2.99 3.93 2.90; Co(l) -0.77 0.58 0.41; Si(s) 1.15 1.69 0.20; Co(l) 3.03 0.46 0.43; Co(l) 1.01 3.91 0.42"}, "notes": ["Si3H8* is bound differently on the clean face (no bond to the slab), so the two faces' values are of unlike states."], "doubts": ["Some of these results are doubtful; see the notes after them."], "notes_on_the_results": {"doubts": ["Si3H8* has a moment in r²SCAN+rVV10 that differs from rev-vdW-DF2's by over 2 μB, so that energy may include the slab's own magnetism.", "Si3H8* has a pose 0.14 eV lower in rev-vdW-DF2 that counts as broken, though its Si–H distance is only 1.93 Å, so its energy depends on where a bond is taken to end.", "In rev-vdW-DF2 2 of 6 starts of Si3H8* didn't stay as they were. The lowest of those became SiH3SiHSiH3* + H*, 0.14 eV below the given state, which may be short-lived.", "On PET-MAD 85 of 112 starts of Si3H8* broke up, so it may split as it lands. Its state is only the lowest that stayed whole.", "The layer alone has a moment in r²SCAN+rVV10 that differs from rev-vdW-DF2's by over 2 μB, so that energy may include the slab's own magnetism."]}, "run_times": ["a search for a fragment's layers with the learned potential PET-MAD (134 atoms): 1,951 s on 16 vCPUs (AMD EPYC).", "anneals by molecular dynamics, and relaxations with a learned potential, and not DFT (114 atoms): 98 s on one shared H100.", "relaxations with a learned potential, and not DFT, 2 runs (114 to 125 atoms): 1 to 30 s each on one shared H100.", "rev-vdW-DF2 relaxation of a slab in our DFT code, 11 runs (114 to 125 atoms): 70 to 2,335 s each on 16 vCPUs (AMD EPYC, Intel Xeon).", "rev-vdW-DF2 single point on a slab in our DFT code, with a search for lower electronic states, 4 runs (114 to 125 atoms): 68 to 639 s each on 16 vCPUs (AMD EPYC, Intel Xeon).", "a search for a fragment's poses with the learned potential PET-MAD (125 atoms): 1,708 s on 16 vCPUs (Intel Xeon).", "r²SCAN+rVV10 single point on a slab in our DFT code, with a search for lower electronic states, 2 runs (114 to 125 atoms): 155 to 173 s each on 16 vCPUs (AMD EPYC).", "optB88-vdW single point on a slab in our DFT code, with a search for lower electronic states, 2 runs (114 to 125 atoms): 67 to 113 s each on 16 vCPUs (AMD EPYC).", "RPBE single point on a slab in our DFT code, with a search for lower electronic states, 2 runs (114 to 125 atoms): 55 to 96 s each on 16 vCPUs (AMD EPYC, Intel Xeon).", "r²SCAN+rVV10 single point on a slab in our DFT code, with a search for lower electronic states, 2 runs (114 to 125 atoms): 503 to 654 s each on 32 vCPUs (AMD EPYC, Intel Xeon).", "rev-vdW-DF2 force constants of an adsorbate by finite differences in our DFT code, 2 runs (125 atoms): 435 to 998 s each on 16 vCPUs (AMD EPYC, Intel Xeon)."]}